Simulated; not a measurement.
{"formula": "SrNi2RhGa4", "space_group": "R-3m", "property": "Bader charges", "method": {"name": "r²SCAN, with Bader's analysis of the density", "program": "our DFT code", "known_error": "In our tests on over 100 crystals, our DFT code's and VASP's mean charges of an element differed by 0.01 e in the median, and by about 0.3 e at most, in perchlorates, where our DFT code's match a calculation with all the electrons."}, "notes": ["Sites are numbered by element in the order of the structure's list, and are given only where an element's atoms differ by 0.05 e or more.", "A Bader charge is not an oxidation state: in a salt it's usually smaller, and in an alloy it also counts how the atoms share the space.", "Our own script averages the atoms' charges, and gives any maximum of the density on a bond between two like atoms of a non-metal or metalloid to those atoms.", "Electrons between the atoms, as in an electride, count as an atom's unless the density has a maximum there."], "values": {"mean_charges_e": {"Sr": 1.34, "Ni": -0.42, "Rh": -0.75, "Ga": 0.06}, "charges_of_unlike_sites_e": {"Ga1": 0.42, "Ga2": -0.3}, "mean_basin_volumes_Å3": {"Sr": 20.6, "Ni": 15.0, "Rh": 16.1, "Ga": 17.6}}, "structure": {"cell": {"a": 4.086, "c": 28.432}, "sites": [["Sr", "3a", 0, 0, 0], ["Ni", "6c", 0, 0, 0.2236], ["Rh", "3b", 0, 0, 0.5], ["Ga", "6c", 0, 0, 0.1315], ["Ga", "6c", 0, 0, 0.4095]], "relaxed_in": "r²SCAN", "starting_structure": "a calculated one from the Alexandria database"}, "ground_state": {"method": "r²SCAN", "program": "our DFT code", "energy_above_hull_meV_per_atom": 77, "magnetic_order": "none"}, "run_times": {"this_property": ["Our DFT code, r²SCAN single point with Bader charges (8 atoms, 722 k-points): 22 s on 4 vCPUs (AMD EPYC)."]}}